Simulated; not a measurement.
{"formula": "Sr2ScSbO6", "space_group": "P2_1/c", "property": "refractive index and optical absorption", "method": {"name": "r²SCAN by independent particles, moved to HSE06's gap, without excitons, local fields, phonons or spin–orbit coupling", "program": "dft", "known_error": "In our tests on 54 crystals with direct gaps over 1.2 eV, it missed the refractive index measured below the gap by 3% on average, while Abbe numbers were about a quarter too high, and absorption near the edge was often only half the measured."}, "notes": ["If p, d or f levels of Sb form a band edge, spin–orbit coupling mixes them, which can brighten a weak or forbidden transition, though not one that parity forbids, and can shrink the spread between polarisations.", "The remaining notes are on the crystal's structure and ground state.", "The gap in r²SCAN is typically 20 to 30% too narrow, by our tests."], "structure": {"cell": {"a": 5.7, "b": 5.689, "c": 9.848, "beta": 125.3}, "sites": [["Sr", "4e", 0.254, 0.0166, 0.7503], ["Sc", "2a", 0, 0, 0], ["Sb", "2d", 0.5, 0, 0.5], ["O", "4e", 0.2001, 0.0074, 0.2568], ["O", "4e", 0.2642, 0.7213, 0.0296], ["O", "4e", 0.3098, 0.2333, 0.0297]], "relaxed_in": "r²SCAN", "starting_structure": "a calculated one from the Materials Project"}, "values": {"refractive_index_at_long_wavelengths": 1.9, "electronic_permittivity": 3.6, "refractive_index_at_589_nm": 1.93, "birefringence_at_long_wavelengths": 0.009, "birefringence_at_589_nm": 0.009, "abbe_number": 47, "onset_of_direct_absorption_at_1_per_μm_eV": 6.35, "onset_above_band_gap_eV": 0.65, "onset_of_direct_absorption_at_10_per_μm_eV": 6.65, "direct_absorption_at_589_nm_per_μm": 0, "efficiency_of_an_ideal_solar_cell_0.5_μm_thick_by_direct_absorption_percent": 0.0}, "ground_state": {"method": "r²SCAN", "program": "dft", "energy_above_hull_meV_per_atom": 0, "magnetic_order": "none"}, "notes_on_the_results": {"notes": ["Every transition is moved up by 1.17 eV, which makes the least direct gap 5.71 eV, as in HSE06. That is also its band gap, to within 0.02 eV.", "The transition across r²SCAN's least direct gap, at Γ, is forbidden or nearly so: its Kane energy 2|p|²/m is under 0.01 eV. The first transition at that point whose mean Kane energy is 1 eV or more lies 0.84 eV higher.", "Direct absorption that is under 1 per μm, but can still matter in a thick piece, begins at the least direct gap of 5.71 eV.", "Some polarisation reaches 1 per μm at 6.31 eV, and at 6.42 eV all of them do, a spread of 0.11 eV.", "Up to 13 eV, the mean ε₂, smoothed, has peaks of 5.8 at 7.2 eV and 6.6 at 10.3 eV.", "The onsets share the error of HSE06's gap. In our tests on crystals other than halides to which it gave 4 to 6 eV, HSE06 missed 14 measured band gaps by 0.4 eV on average, nearly always too narrow, and 28 edges of absorption by as much, either way."]}, "run_times": {"this_property": ["HSE06 single point with band energies (20 atoms, 24 k-points, bands at 3 k-points): 96 s on 16 vCPUs (AMD EPYC).", "r²SCAN single point with independent-particle optics, 2 runs (20 atoms, 72 k-points): 30 s (1 k-point for the optics, 67 empty bands) and 7.0 min (88 empty bands) on 4 vCPUs (AMD EPYC).", "Together these used 56 vCPU-minutes."]}}